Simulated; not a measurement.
{"formula": "Cd2SiO4", "space_group": "Fddd", "property": "the elastic constants, and the bulk, shear and Young's moduli, in HSE06+D3", "method": {"name": "small strains in HSE06, starting from the crystal as relaxed in HSE06+D3", "program": "dft", "run_in": "HSE06+D3", "as_run": ["The DFT code strained the relaxed crystal in HSE06+D3. Its stresses are corrected for a coarse k-mesh by runs of r²SCAN+rVV10."], "by_quantity": ["bulk modulus: HSE06+D3, Hill's mean"], "in_general": "The crystal is relaxed in HSE06, with D3 dispersion if its ground state is in HSE06+D3 or has layers, chains or molecules, and strained slightly along each independent direction, in its magnetic order. Each cell's atoms are relaxed on a coarse k-mesh, and r²SCAN's change of stress on a fine one corrects for that, except in magnetic, correlated or nearly gapless insulators. The moduli are Hill's means at 0 K. The DFT code relaxes the crystal and each strained cell's atoms, and gives the stresses. Our own scripts combine them and fit the constants."}, "notes": ["The DFT code strained the relaxed crystal in HSE06+D3. Its stresses are corrected for a coarse k-mesh by runs of r²SCAN+rVV10."], "structure": {"origin_choice": 2, "cell": {"a": 5.982, "b": 9.749, "c": 11.778}, "sites": [["Cd", "16f", 0.125, 0.4405, 0.125], ["Si", "8a", 0.125, 0.125, 0.125], ["O", "32h", 0.0307, 0.2706, 0.449]], "relaxed_in": "HSE06+D3", "starting_structure": "a calculated one from the Materials Project"}, "values": {"bulk_modulus_in_HSE06+D3_in_GPa": 133, "shear_modulus_in_HSE06+D3_in_GPa": 47, "Young's_modulus_in_HSE06+D3_in_GPa": 127}, "notes_on_the_results": {"notes": ["Elastic constants in GPa (atoms relaxed under strains of about 1%, x along a and y in the plane of a and b): C₁₁ = 199, C₁₂ = 68.8, C₁₃ = 141, C₂₂ = 175, C₂₃ = 84.4, C₃₃ = 303, C₄₄ = 24.6, C₅₅ = 58.4, C₆₆ = 43.7.", "A polycrystal, by Hill's mean: bulk modulus 133 GPa, shear modulus 47.2 GPa, Young's modulus 127 GPa, Poisson's ratio 0.34.", "Held at HSE06+D3's lattice and not its own, and with its atoms relaxed, r²SCAN+rVV10 gives a bulk modulus of 140 GPa and a shear modulus of 46.3 GPa."]}, "run_times": {"this_calculation": ["r²SCAN+rVV10 relaxation in a fixed cell for the elastic constants, 7 runs (14 atoms, 5×5×5 k-mesh): from 6 s (4 steps) to 14 s (5 steps) on 16 vCPUs, summing to 60 s.", "HSE06+D3 relaxation in a fixed cell for the elastic constants, 6 runs (14 atoms, 32 k-points): from 11 s (3 steps) to 28 s (4 steps) on 16 vCPUs, summing to 2.2 min.", "r²SCAN+rVV10 single point for the elastic constants, 12 runs (14 atoms): from 4 s (32 k-points) to 9 s (5×5×5 k-mesh) on 4 vCPUs, summing to 74 s.", "Together these used 57 vCPU-minutes."]}}